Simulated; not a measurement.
{"series": "O on the N site of Al₀.₂₅Ga₀.₇₅N in a stack of Al₂O₃ on Al₀.₂₅Ga₀.₇₅N(0001), by its depth at interface 2, the N face, (000-1), of Al₀.₂₅Ga₀.₇₅N under Al₂O₃", "what_changes": "its depth, and with it the local bonds and strain, and the potential of any built-in field, which in a glass is an accident of this small cell", "about": "These values are gathered from the members' own records, and the series may have further members that aren't given here. A pair of members is compared in the methods that have both. The methods disagree on it if two put it in opposite orders, each by more than any stated margin, and it's otherwise too close to tell if one is within that margin. Signs are counted likewise. A percentage is null where the mean size is within the margin. Agreement between methods doesn't show that they're right.", "quantities": [{"quantity": "the formation energy of charge +1, in eV, with atoms exchanged with their elements and the Fermi level at the valence edge of Al₀.₂₅Ga₀.₇₅N", "methods_and_checks": ["Plane-wave PAW DFT, with waves that fade out about a cutoff of 510 eV and end at 561, the one k-point (¼, ¼, ¼) and 0.01 eV of Gaussian smearing. The meta-GGA r²SCAN and the screened hybrid HSE06 each relaxed all the atoms, at a fixed lattice. Each cell is a periodic stack of 200 to 350 atoms or so, and a charge's images are corrected for in a model of layered dielectrics. Each charge has the lowest form that a search found near that site with the charge kept at the defect. Where a level lies outside the stack's gap, one of its charges is only metastable, and may lie several eV over a form that gives its carrier to the bands. A layer's band edges are calculated apart, in the same functional on a k-mesh, and lined up by the potential at its inner atoms. They are the bulk material's, and lack a thin layer's confinement, though a monolayer's are those of the lone sheet. A crystal's have r²SCAN's shift from spin–orbit coupling, which nothing else has, and a glass's lie in the tails of its bands. Against 10 measured levels of dangling bonds at Si and SiC under SiO₂, HSE06 was 0.58 eV off on average (28% of the gap). That failed our check, as it did no better between like cases than predicting no change. On Si its +1/0 levels were on average 0.31 eV too low (28%), and its 0/−1 levels 0.13 eV too high (12%). On SiC those of a C adatom over a second-layer C, which may not be the measured centre, were 2.01 eV too high (62%). On the hollow site, which was tried afterwards, its +1/0 level was 0.43 eV too low (13%), and its 0/−1 level 0.92 eV too high (28%). Against 46 measured levels of main-group defects in bulk crystals, placed in the middle of such stacks' channels, HSE06 gave a value for 43, and was 0.13 eV off on average (7% of the gap). That missed our marks, but beat predicting no change between like cases. Against 24 measured levels of transition metals placed likewise, HSE06 was 0.18 eV off on average (13% of the gap). That passed our check. Against 9 measured levels in insulators, which are less surely assigned, HSE06 gave a value for 7, and was 0.54 eV off on average (8% of the insulator's calculated gap), mostly too low. That missed our marks, but beat predicting no change between like cases. Against 36 measured valence offsets at insulators, HSE06 was 0.73 eV off on average (36% of their size), mostly too low. That missed our marks, but beat predicting no change between like cases. HSE06's isotropic hyperfine couplings were a median of 22% from 9 measured ones. That missed our marks, but beat predicting no change between like cases. On Al₂O₃ on Al₀.₂₅Ga₀.₇₅N(0001): The disorder of so small a cell leaves a built-in field of about 0.6 V/nm in the film, in HSE06, which shifts its levels with depth. The Al₂O₃ has partly ordered, following the crystal, with its O in five planes, so it is no true glass, though its band edges are taken as the glass's."], "members": [{"member": "1.1 Å into the Al₀.₂₅Ga₀.₇₅N from interface 2, the N face, (000-1), of Al₀.₂₅Ga₀.₇₅N under Al₂O₃ (at N11, which was bonded to three Ga and one Al)", "HSE06": -4.96, "HISS": -5.55, "r²SCAN": -4.38}, {"member": "3.5 Å into the Al₀.₂₅Ga₀.₇₅N from interface 2, the N face, (000-1), of Al₀.₂₅Ga₀.₇₅N under Al₂O₃ (at N40, which was bonded to four Ga)", "HSE06": -4.44, "HISS": -4.94, "r²SCAN": -3.89}, {"member": "6.1 Å into the Al₀.₂₅Ga₀.₇₅N from interface 2, the N face, (000-1), of Al₀.₂₅Ga₀.₇₅N under Al₂O₃ (at N67, which was bonded to four Ga)", "HSE06": -4.29, "HISS": -4.78, "r²SCAN": -3.76}], "agreement": {"margin": 0.05, "all methods": {"on_each_member's_sign": {"agree": 3, "disagree": 0}, "on_each_pair's_order": {"agree": 3, "disagree": 0}}, "HISS against HSE06": {"on_each_member's_sign": {"agree": 3, "disagree": 0}, "on_each_pair's_order": {"agree": 3, "disagree": 0}, "mean_difference": -0.527, "mean_absolute_difference_as_percent_of_the_mean_size": 11.5, "mean_absolute_difference_in_changes_between_members_as_percent_of_their_mean_size": 14.9}, "r²SCAN against HSE06": {"on_each_member's_sign": {"agree": 3, "disagree": 0}, "on_each_pair's_order": {"agree": 3, "disagree": 0}, "mean_difference": 0.553, "mean_absolute_difference_as_percent_of_the_mean_size": 12.1, "mean_absolute_difference_in_changes_between_members_as_percent_of_their_mean_size": 7.5}}}]}